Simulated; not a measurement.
{"formula": "HfZr3Sn2C2", "space_group": "P3m1", "property": "band gap", "method": {"name": "HSE06, without phonons or spin–orbit coupling", "program": "dft", "known_error": "In our tests HSE06 closed several narrow gaps, of up to 0.3 eV, and an optical one of 0.75 eV. A zero can also be false where the real crystal has a lower symmetry."}, "structure": {"cell": {"a": 3.363, "c": 14.611}, "sites": [["Hf", "1a", 0, 0, 0], ["Zr", "1a", 0, 0, 0.3286], ["Zr", "1b", "1/3", "2/3", 0.5], ["Zr", "1b", "1/3", "2/3", 0.831], ["Sn", "1a", 0, 0, 0.6657], ["Sn", "1b", "1/3", "2/3", 0.1632], ["C", "1c", "2/3", "1/3", 0.4141], ["C", "1c", "2/3", "1/3", 0.9188]], "relaxed_in": "r²SCAN", "starting_structure": "a calculated one from the Open Quantum Materials Database"}, "values": {"band_gap_eV": 0.0, "band_gap_with_spin_orbit_eV": null}, "ground_state": {"method": "r²SCAN", "program": "dft", "energy_above_hull_meV_per_atom": 4, "band_gap_eV": 0.0, "band_gap_with_spin_orbit_eV": 0.0, "magnetic_order": "none"}, "notes_on_the_results": {"notes": ["HSE06 with spin–orbit coupling wasn't run, since so plain a metal would have no gap with it either."]}, "run_times": {"this_property": ["HSE06 single point with band energies (8 atoms, 144 k-points, bands at 6 k-points): 37 s on 16 vCPUs (AMD EPYC)."]}}